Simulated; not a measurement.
{"formula": "Sc4BSeS2", "space_group": "I-4m2", "property": "optical response and colour of a metal", "method": {"name": "r²SCAN", "program": "dft", "known_error": "In our tests on 21 metals, its reflectance near 633 nm missed the measured one by 4 percentage points in the median, but by 19 to 28 in copper, TiN and AuAl₂, and in an earlier test by 38 in VN."}, "notes": ["The spectrum is that of independent particles, without local fields or spin–orbit coupling. The free electrons' damping isn't calculated, but taken as 0.1 eV. The transitions between bands are smeared by 0.1 eV, and their lifetimes, which would smooth peaks and dips, are left out.", "A reflectance is a flat surface's at normal incidence, and the colour is that of its mirror reflection in daylight. They and ε are means over polarisations. The film is free-standing and has that mean ε, and the sunlight is AM1.5G. The sphere is far smaller than the wavelength, and a value for a range is a mean over photon energy.", "The lowest plasmon is taken as the first energy at which ε₁ rises through zero with an ε₂ under 2, or under 5 if that zero is sharp. The strongest peak of energy loss can lie far higher. Over 8 eV ε₁ often grazes zero, so the plasmon can be many eV wide, and another zero could have counted. Its energy hasn't been tested against measurement."], "structure": {"cell": {"a": 5.208, "c": 10.54}, "sites": [["Sc", "4e", 0, 0, 0.2242], ["Sc", "4f", 0, 0.5, 0.5048], ["B", "2a", 0, 0, 0], ["Se", "2c", 0, 0.5, 0.25], ["S", "2b", 0, 0, 0.5], ["S", "2d", 0, 0.5, 0.75]], "relaxed_in": "r²SCAN", "starting_structure": "a calculated one from the Alexandria database"}, "values": {"unscreened_plasma_energy_of_free_electrons_eV": 3.41, "least_unscreened_plasma_energy_over_polarisations_eV": 2.95, "polarisation_of_plasmon_and_onset": "across c", "lowest_plasmon_eV": 12.09, "interband_onset_eV": null, "reflectance_percent": {"450 nm": 32, "550 nm": 32, "633 nm": 33, "650 nm": 34}, "permittivity_at_633_nm": {"ε1": 3.0, "ε2": 8.5}, "interband_ε2": {"0.5 eV": 11, "0.75 eV": 6.5, "1 eV": 11, "1.25 eV": 15, "1.5 eV": 12, "2 eV": 8.2, "3 eV": 6.5, "5 eV": 7.4}, "colour_CIELAB": {"L*": 64, "a*": -2, "b*": 1, "C*": 2}, "sunlight_absorbed_by_an_opaque_piece_percent": 59, "daylight_through_a_10_nm_film_percent": 46, "width_of_hyperbolic_range_eV": 0.0, "absorption_of_a_small_sphere_in_water_um2_per_um3": {"400 to 700 nm": 20, "700 to 1350 nm": 9.5}, "mean_interband_ε2_from_800_to_2500_nm": 11}, "ground_state": {"method": "r²SCAN", "program": "dft", "energy_above_hull_meV_per_atom": 83, "magnetic_order": "none"}, "notes_on_the_results": {"notes": ["The free electrons' plasma energy is 3.41 eV (3.6 across c and 2.9 along c). The plasmon is given for light polarised across c, where the crystal conducts best. That polarisation's ε₁ first rises through zero at 0.90 eV, but with an ε₂ of 11 that is too damped to count as a plasmon. The lowest zero that is sharp, or has little loss, is the plasmon at 12.09 eV.", "Up to 8 eV, the mean ε₂ of the transitions between bands has local peaks of 15 at 1.3 eV and 7.5 at 4.9 eV. For light polarised across c, the ε₂ of the transitions between bands is already over 1 at 0.3 eV, the lowest energy that is looked at, so no onset is given. A clear window, in which it stays under 1 just above the plasmon, is looked for only where the plasmon lies under 5 eV.", "At 633 nm, by axis, ε is 2.0 + 6.2i across c and 5.0 + 13i along c. Depending on the polarisation, it reflects 29% across c and 42% along c, a contrast of 13 points.", "Between 0.5 and 5 eV, a small sphere of it in water absorbs with its most prominent peak at 3.28 eV, where its cross-section for each volume is 28 μm² per μm³ and ε is 2.5 + 7.3i for the polarisation that absorbs most. By 5 eV that cross-section has risen further, to 43. The sphere's plasmon needs ε₁ near −3.5 and a small ε₂.", "From 1.29 eV to 1.75 eV, ε₁ is negative for one polarisation and positive for another, and that is the widest of several such stretches. But to count as hyperbolic it has to be larger in size than ε₂ in both, and no such range is 0.05 eV wide. Within that stretch it comes nearest at 1.48 eV, where ε is −2.5 + 12i across c and 7.8 + 15i along c."]}, "run_times": {"this_property": ["r²SCAN single point with independent-particle optics (8 atoms, 400 k-points, 200-point k-mesh for the optics, 104 bands, k·p interpolation between the k-points): 45 s on 4 vCPUs (AMD EPYC)."]}}